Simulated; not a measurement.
{"formula": "RhPtBi2", "space_group": "P-3m1", "property": "relaxed structure and formation energy", "method": {"name": "r²SCAN", "program": "dft", "known_error": "On compounds other than oxides and halides in our tests, it missed measured formation enthalpies by 0.06 eV per atom and volumes by 1.6% on average. Its competing phases and elements may have used any of our builds. Put on one zero, their energies agreed within 0.13 meV per atom in nine of ten, but about one magnetic run in fifty ended in another state."}, "notes": ["A learned potential took the relaxation's first steps, and DFT finished it. No distortion of lower symmetry was looked for, except any that an order of spins or orbitals brings, so the crystal may be unstable against one.", "The values with spin–orbit coupling rest on a further run, with no atom moved. All the others leave it out. In our tests on four compounds of Pb, formation energies lay 0.12 eV per atom below measured enthalpies on average without the coupling, and 0.03 below with it.", "The hull is built from a list of measured and predicted phases of these elements, in the same method. Most of those were relaxed by a learned potential and then loosely by DFT, which in a few left the potential's cell as it was.", "In our tests the cohesive energies of 22 transition metals missed by 0.4 eV per atom on average, and a compound carries its elements' errors in proportion.", "Without spin–orbit coupling, which lowers free atoms of Tl, Pb, Bi and Po, the cohesive energy is too high.", "The states at the Fermi level are averaged over about 0.1 eV.", "The formation energy is relative to fcc Rh, fcc Pt and rhombohedral Bi.", "Our list of phases has no other structure of this formula, so none was compared."], "values": {"formation_energy_eV_per_atom": -0.228, "energy_above_hull_meV_per_atom": 6, "cohesive_energy_eV_per_atom": 4.15, "band_gap_eV": 0.0, "states_at_fermi_level_per_eV_per_atom": 0.51, "unenhanced_sommerfeld_coefficient_mJ_per_K2_per_mol_of_atoms": 1.2, "density_g_per_cm3": 13.51, "volume_Å3_per_atom": 22.0, "magnetic_order": "none", "formation_energy_with_spin_orbit_eV_per_atom": -0.129, "band_gap_with_spin_orbit_eV": 0.0, "states_at_fermi_level_with_spin_orbit_per_eV_per_atom": 0.55, "dimensions_of_bonding": 3, "is_polar": false, "nearest_neighbours_Å": {"Rh–Bi": 2.8, "Rh–Pt": 2.81}, "neighbours": {"Rh": "6 Bi at 2.80 Å and 2 Pt at 2.81 Å", "Pt": "2 Rh at 2.81 Å and 6 Bi at 2.85 Å", "Bi": "3 Rh at 2.80 Å and 3 Pt at 2.85 Å"}, "shortest_distances_of_other_pairs_Å": {"Bi–Bi": 3.66}, "lowest_mixture_of_other_formulas": [{"formula": "PtBi", "space_group": "P6_3/mmc", "share_of_atoms": 0.5, "formation_energy_eV_per_atom": -0.277, "structure_is_from": "the Materials Project"}, {"formula": "RhBi", "space_group": "P6_3/mmc", "share_of_atoms": 0.5, "formation_energy_eV_per_atom": -0.192, "structure_is_from": "the Materials Project"}], "energy_above_that_mixture_meV_per_atom": 6}, "structure": {"cell": {"a": 4.253, "c": 5.618}, "sites": [["Rh", "1a", 0, 0, 0], ["Pt", "1b", 0, 0, 0.5], ["Bi", "2d", "1/3", "2/3", 0.2413]], "relaxed_in": "r²SCAN", "before_relaxation": {"source": "a calculated one from the Open Quantum Materials Database", "space_group": "P-3m1", "cell": {"a": 4.297, "c": 5.644}, "sites": [["Rh", "1a", 0, 0, 0], ["Pt", "1b", 0, 0, 0.5], ["Bi", "2d", "1/3", "2/3", 0.2413]]}}, "notes_on_the_results": {"notes": ["The relaxed crystal is itself among the listed phases, one from OQMD.", "No lower state came from starting with parallel or opposed spins."]}, "run_times": {"relaxation_and_ground_state": ["The learned potential PET-MAD, first guess at the structure, which DFT may not use (4 atoms): 11 s on 4 vCPUs (AMD EPYC).", "r²SCAN single point, 8 runs: from 5 s (4 atoms, 486 k-points, light settings) to 15 s (8 atoms, 243 k-points, spin-polarised, light settings) on 4 vCPUs (AMD EPYC), summing to 60 s.", "r²SCAN single point, 2 runs (8 atoms, spin-polarised, light settings): 8 s (224 k-points) and 32 s (256 k-points) on 16 vCPUs.", "r²SCAN relaxation (4 atoms, 525 k-points, 5 steps): 11 s on 4 vCPUs (AMD EPYC).", "r²SCAN relaxation (4 atoms, 2,916 k-points, 4 steps): 11 s on 16 vCPUs (AMD EPYC).", "r²SCAN single point with band energies (4 atoms, 486 k-points, bands at 304 k-points): 12 s on 4 vCPUs (AMD EPYC).", "r²SCAN single point with density of states (4 atoms, 1,920 k-points): 17 s on 4 vCPUs (AMD EPYC).", "r²SCAN+SOC single point with density of states (4 atoms, 1,920 k-points): 17 s on 16 vCPUs (AMD EPYC).", "Together these used 26 vCPU-minutes."]}}